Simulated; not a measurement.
{"formula": "BaFe2(PO4)2", "space_group": "P3_121", "property": "effective masses", "method": {"name": "r²SCAN+U without spin–orbit coupling or phonons, as the bare bands' conductivity masses, averaged over each edge's carriers at 300 K", "program": "The DFT code and BoltzTraP2 26.3.1"}, "notes": ["A carrier's mass is the harmonic mean over directions.", "The distance to the next band is the least at one k-point, among the states within 0.1 eV of the edge.", "The masses are averaged over magnetic domains.", "The moments are held in their order, which a real crystal may have lost at 300 K. Another order, even of nearly the same energy, can halve or double a heavy mass.", "Values are capped at 50 mₑ. A heavier mass is only rough, and the interpolation's noise can make it far too light.", "These masses can depend strongly on the U, and with the same U two codes differed by a quarter in one of our tests. Real carriers in such a crystal may hop as small polarons, which are left out.", "The remaining notes are on the crystal's structure and ground state.", "In our tests on oxides, the gap in r²SCAN with a U missed measured ones by 0.5 eV on average, and was about as often too wide as too narrow.", "r²SCAN+U can choose the wrong magnetic order, or give one to a crystal that really has none."], "caution": "Some of these results are doubtful; see the notes after them.", "values": {"electron_mass_mₑ": 1.0, "electron_masses_by_direction_mₑ": {"in the ab plane": 0.77, "along c": 2.5}, "electron_density_of_states_mass_mₑ": 0.86, "effective_density_of_conduction_states_at_300_K_per_cm3": 2e+19, "conduction_bottom_at": "Γ", "distance_to_the_next_conduction_band_of_its_spin_eV": 0.05, "hole_mass_mₑ": "over 50", "hole_masses_by_direction_mₑ": {"in the ab plane": "over 50", "along c": "over 50"}, "hole_density_of_states_mass_mₑ": 33, "effective_density_of_valence_states_at_300_K_per_cm3": 4.8e+21, "valence_top_at": "L", "distance_to_the_next_valence_band_of_its_spin_eV": 0.0}, "structure": {"cell": {"a": 5.268, "c": 24.783}, "sites": [["Ba", "3a", 0.0203, 0, "1/3"], ["Fe", "6c", 0.2827, 0.6616, 0.7764], ["P", "6c", 0.328, 0.6803, 0.9114], ["O", "6c", 0.0202, 0.6289, 0.9232], ["O", "6c", 0.0194, 0.571, 0.2692], ["O", "6c", 0.0655, 0.6255, 0.6048], ["O", "6c", 0.2867, 0.6125, 0.5178]], "relaxed_in": "r²SCAN+U (U = 2.5 eV on Fe)", "starting_structure": "a calculated one from the Open Quantum Materials Database"}, "ground_state": {"method": "r²SCAN+U", "program": "dft", "energy_above_hull_meV_per_atom": 30, "magnetic_order": "antiferromagnetic", "kind_of_order_is_decided_in_this_method": false}, "notes_on_the_results": {"notes": ["Holes, whose edge lies at L: 75 mₑ in the ab plane and over 2300 along c, with a harmonic mean of 110. Their density-of-states mass, with all bands and valleys, is 33.0 mₑ. Two bands of one spin meet at the edge, to within 5 meV.", "HSE06 puts the valence top at Γ, so the holes' masses may differ from these.", "The remaining notes are on the crystal's structure and ground state.", "The crystal lies 30 meV per atom above another structure of this formula, one from the Materials Project in space group R-3.", "The magnetic order is undecided, since the lowest states are too close to rank with confidence.", "The gap depends on the order: in r²SCAN+U and on the same k-points, another state, with a net moment of 2.7 μB per formula unit, has a gap that is 0.08 eV narrower."], "on_the_method": {"known_error": "We have no test on magnets or on bands as narrow as its holes', whose masses depend strongly on the functional and the U, and whose real carriers often hop as small polarons."}}, "run_times": {"this_property": ["r²SCAN+U single point with band energies, 6 runs (39 atoms, 98 k-points, spin-polarised): from 3.1 min (bands at 1 k-point) to 16 min (bands at 320 k-points) on 16 vCPUs (Intel Xeon), summing to 55 min.", "BoltzTraP2, band interpolation and Boltzmann transport (39 atoms, 12 bands, 356 irreducible k-points): 7 s on 4 vCPUs (Intel Xeon).", "Together these used 15 vCPU-hours."]}}